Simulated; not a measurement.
{"formula": "Rb4IrO4", "space_group": "I4/m", "property": "relaxed structure and formation energy", "method": {"name": "r²SCAN", "program": "dft", "known_error": "On oxides and halides in our tests, it missed measured formation enthalpies by 0.07 eV per atom and volumes by 1% on average. Its competing phases and elements may have used any of our builds. Put on one zero, their energies agreed within 0.13 meV per atom in nine of ten, but about one magnetic run in fifty ended in another state."}, "notes": ["A learned potential took the relaxation's first steps, and DFT finished it. No distortion of lower symmetry was looked for, except any that an order of spins or orbitals brings, so the crystal may be unstable against one.", "The values with spin–orbit coupling rest on a further run, with no atom moved and the spins started along c. All the others leave it out.", "The hull is built from a list of measured and predicted phases of these elements, in the same method. Most of those were relaxed by a learned potential and then loosely by DFT, which in a few left the potential's cell as it was.", "In our tests the cohesive energies of 22 transition metals missed by 0.4 eV per atom on average, and a compound carries its elements' errors in proportion.", "The formation energy is relative to bcc Rb, fcc Ir and O₂ molecules.", "Its gap is called direct or indirect in the zone of the magnetic cell, which is twice as large as the crystal's primitive cell and folds its bands.", "With spin–orbit coupling a gap in r²SCAN is usually too narrow, so it needn't be nearer the real one than the gap without.", "The magnetic orders were compared without spin–orbit coupling, which is strong on Ir, and can change which is lowest.", "r²SCAN can choose the wrong magnetic order, or give one to a crystal that really has none."], "caution": "Some of these results are doubtful; see the notes after them.", "structure": {"cell": {"a": 8.177, "c": 5.628}, "sites": [["Rb", "8h", 0.2064, 0.4075, 0], ["Ir", "2a", 0, 0, 0], ["O", "8h", 0.0715, 0.7762, 0]], "relaxed_in": "r²SCAN", "before_relaxation": {"source": "a calculated one from the Alexandria database", "space_group": "I4/m", "cell": {"a": 8.402, "c": 5.685}, "sites": [["Rb", "8h", 0.2081, 0.3969, 0], ["Ir", "2a", 0, 0, 0], ["O", "8h", 0.0674, 0.7783, 0]]}}, "values": {"formation_energy_eV_per_atom": -1.336, "energy_above_hull_meV_per_atom": 7, "cohesive_energy_eV_per_atom": 3.72, "band_gap_eV": 1.08, "gap_is_direct": false, "least_direct_gap_eV": 1.11, "density_g_per_cm3": 5.28, "volume_Å3_per_atom": 20.91, "magnetic_order": "antiferromagnetic", "kind_of_order_is_decided_in_this_method": true, "net_moment_μB_per_formula_unit": 0.0, "formation_energy_with_spin_orbit_eV_per_atom": -1.341, "band_gap_with_spin_orbit_eV": 0.96, "dimensions_of_bonding": 3, "is_polar": false, "nearest_neighbours_Å": {"Ir–O": 1.92, "Rb–O": 2.72}, "neighbours": {"Rb": "5 O at 2.72 to 3.21 Å", "Ir": "4 O at 1.92 Å [IrO₄ square]", "O": "1 Ir at 1.92 Å and 5 Rb at 2.72 to 3.21 Å"}, "shortest_distances_of_other_pairs_Å": {"Rb–Rb": 3.56, "Rb–Ir": 3.74}, "lowest_mixture_of_other_formulas": [{"formula": "Rb3IrO4", "space_group": "I4/mmm", "share_of_atoms": 0.667, "formation_energy_eV_per_atom": -1.363, "structure_is_from": "Alexandria"}, {"formula": "Rb2O", "space_group": "Fm-3m", "share_of_atoms": 0.167, "formation_energy_eV_per_atom": -1.059, "structure_is_from": "the Materials Project"}, {"formula": "Rb3IrO2", "space_group": "Pnma", "share_of_atoms": 0.167, "formation_energy_eV_per_atom": -1.038, "structure_is_by_analogy": true}], "energy_above_that_mixture_meV_per_atom": -78}, "notes_on_the_results": {"notes": ["The crystal lies 7 meV per atom above another structure of this formula, one built by analogy with a form of Cs₄IrO₄, in space group C2/m. That structure has a formation energy of −1.343 eV per atom and 21.4 Å³ per atom, and is listed with 9 atoms in its primitive cell. On its own mesh of k-points, that structure's gap is 1.0 eV in r²SCAN (a full calculation may find another magnetic order, and a gap that differs by about 1 eV).", "The relaxed crystal is itself among the listed phases, one built by analogy with a form of Na₄IrO₄.", "Without a U, the gap in r²SCAN of a compound with moments on an open d shell can be several times too narrow."]}, "run_times": {"relaxation_and_ground_state": ["The learned potential PET-MAD, first guess at the structure, which DFT may not use (9 atoms): 17 s on 4 vCPUs (AMD EPYC).", "r²SCAN single point, 8 runs: from 9 s (9 atoms, 45 k-points, spin-polarised) to 22 s (9 atoms, 256 k-points, spin-polarised) on 4 vCPUs (Intel Xeon), summing to 1.8 min.", "r²SCAN single point, 3 runs (18 atoms, spin-polarised): from 10 s (48 k-points, light settings) to 23 s (128 k-points) on 16 vCPUs (Intel Xeon), summing to 51 s.", "r²SCAN relaxation (9 atoms, 96 k-points, spin-polarised, 6 steps): 17 s on 16 vCPUs (Intel Xeon).", "r²SCAN single point with band energies, 3 runs (18 atoms, spin-polarised): from 5 s (18 k-points, bands at 12 k-points) to 38 s (128 k-points, bands at 51 k-points) on 16 vCPUs, summing to 76 s.", "r²SCAN+SOC single point with band energies, 2 runs (18 atoms, 18 k-points): 35 s (with a search for the band edges over many further k-points) and 49 s (bands at 12 k-points) on 16 vCPUs (Intel Xeon).", "Together these used 69 vCPU-minutes."]}}